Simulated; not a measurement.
{"formula": "Yb2Cu(BO3)2", "space_group": "C2/m", "property": "band gap", "method": {"name": "HSE06, without phonons or spin–orbit coupling", "program": "dft", "known_error": "We have no test on such magnets, and in our tests on 44 magnetic insulators of 3d metals HSE06 missed the measured gap by 0.7 eV on average."}, "notes": ["The least direct gap is taken within one spin.", "HSE06 with spin–orbit coupling isn't set up here for magnets.", "Spin–orbit coupling, which is left out, splits a partly filled f shell, and may change this gap markedly.", "Coordinates of k are in the reciprocal axes of the conventional cell.", "The remaining notes are on the crystal's structure and ground state.", "r²SCAN binds trivalent Yb too weakly, by about 0.6 eV for each Yb atom beyond its usual error, and divalent YbCl₂ by 0.4, in our tests against measurement. It also puts Yb's filled 4f levels too high, which narrows the gap of a compound of divalent Yb or closes it. r²SCAN binds monovalent Cu in oxides too weakly against divalent Cu and the metal, by about 0.1 eV for each Cu atom in our test against measurement. So it makes Cu₂O unstable against CuO and Cu, though the real one is stable.", "r²SCAN can give a metal moments that are too large, or that the real one lacks, and can choose the wrong order."], "caution": "The crystal's structure or ground state is in some doubt; see the notes after the results.", "structure": {"cell": {"a": 9.228, "b": 4.936, "c": 5.702, "beta": 114.77}, "sites": [["Yb", "4i", 0.2012, 0, 0.7], ["Cu", "2a", 0, 0, 0], ["B", "4i", 0.4853, 0, 0.2581], ["O", "4i", 0.3232, 0, 0.1491], ["O", "8j", 0.0729, 0.2627, 0.3133]], "relaxed_in": "r²SCAN", "starting_structure": "a calculated one from the Alexandria database"}, "values": {"band_gap_eV": 0.22, "gap_type": "indirect", "valence_top_at": "zone-boundary point k = (0, 0, 0.5)", "conduction_bottom_at": "zone-boundary point k = (1, 0, −0.5)", "least_direct_gap_eV": 0.31, "least_direct_gap_at": "zone-boundary point k = (0, 0, 0.5)", "band_gap_with_spin_orbit_eV": null, "sizes_of_the_largest_moments_within_atomic_spheres_μB": {"Yb": 0.5}}, "ground_state": {"method": "r²SCAN", "program": "dft", "energy_above_hull_meV_per_atom": 211, "band_gap_eV": 0.0, "band_gap_with_spin_orbit_eV": 0.0, "magnetic_order": "ferromagnetic", "kind_of_order_is_decided_in_this_method": false}, "notes_on_the_results": {"notes": ["Both edges belong to the minority spin.", "The remaining notes are on the crystal's structure and ground state.", "The magnetic order is undecided, since the lowest states are too close to rank with confidence.", "The ground state's Fermi level lies about 0.1 eV below a gap of about 1.6 eV, with 1 hole between them for every 11 atoms.", "With an open 4f shell on Yb, the crystal may really have a gap: in our tests r²SCAN left none in NaYbS₂, to which HSE06 gave 2.2 eV."]}, "run_times": {"this_property": ["HSE06 single point with band energies, 2 runs (11 atoms, 135 k-points, spin-polarised): 8.7 min (bands at 5 k-points) and 10 min (bands at 10 k-points) on 16 vCPUs (Intel Xeon).", "PBEsol+U single point (11 atoms, 3×3×3 k-mesh, spin-polarised): 5 s on 4 vCPUs (AMD EPYC).", "HSE06 single point (11 atoms, 135 k-points, spin-polarised): 3.8 min on 16 vCPUs (Intel Xeon).", "Together these used 6.0 vCPU-hours."]}}